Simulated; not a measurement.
{"formula": "Cu3PS4", "space_group": "Pmn2_1", "property": "point defect", "of": {"defect": "F on S's site", "site": ["S", "4b", 0.2372, 0.668, 0.6183]}, "method": {"name": "r²SCAN supercell at one k-point, searched from several starting structures in PBEsol, corrected for its size, and set against HSE06's band edges", "program": "VASP 6.6.1, with our DFT code for the band edges and the permittivity, and pydefect 0.10.1 for the correction", "known_error": "Twenty donors' levels were 0.15 eV from measured ones on average, but the seven deeper than 0.1 eV were 0.4 off and the worst 1.4; formation energies were 0.5 eV off for Schottky and Frenkel pairs, nearly all in halides, and a like calculation of neutral oxygen vacancies was 0.8 eV off."}, "notes": ["F₂ is taken as no richer than at 1000 K and 1 bar, and all else is at 0 K.", "Only the nearest neighbours are listed, so longer bonds may be left out.", "The remaining notes are on the crystal's structure and ground state.", "r²SCAN puts Cu's and Ag's filled d levels too high, so such a compound's gap is typically 0.6 to 1.1 eV too narrow, and can close."], "caution": "Some of these results are doubtful; see the notes after them.", "structure": {"cell": {"a": 7.22, "b": 6.291, "c": 6.038}, "sites": [["Cu", "2a", 0, 0.1514, 0], ["Cu", "4b", 0.2471, 0.3248, 0.4924], ["P", "2a", 0, 0.8256, 0.5027], ["S", "2a", 0, 0.1355, 0.6231], ["S", "2a", 0, 0.8213, 0.158], ["S", "4b", 0.2372, 0.668, 0.6183]], "relaxed_in": "r²SCAN", "starting_structure": "a measured one from the Crystallography Open Database"}, "values": {"host_band_gap_eV": 2.24, "stable_charges": null, "transition_levels": [{"charges": "0/-1", "above_valence_band_eV": null, "below_conduction_band_eV": null}], "formation_energy_with_fermi_level_at_valence_band_top_eV": {"0": null, "-1": 2.52}, "formation_energy_with_fermi_level_in_mid_gap_eV": 1.4, "growth_for_these_energies": {"favours_the_defect": "most", "chemical_potentials_from_elements_at_0_K_eV": {"F": -3.29, "S": -0.65}, "in_equilibrium_with": ["solid Cu₃S₂ (structure by analogy)", "solid Cu₂P from Alexandria", "solid PF₅ from the Materials Project"]}}, "ground_state": {"method": "r²SCAN", "program": "our DFT code", "energy_above_hull_meV_per_atom": 0, "magnetic_order": "none"}, "notes_on_the_results": {"notes": ["Charges from +1 to −1 were calculated, in a supercell of 64 atoms whose images lie 11.3 Å apart. There, at one mean-value k-point, away from Γ, VASP relaxed ten defect structures with PBEsol, and then, with r²SCAN, the best at each charge that the defect held. A relaxation stops, often at its first step in the second functional, once it is predicted to gain under 4 meV more in the first or 8 meV in the second, and that gain is counted. One that runs out of steps may have up to 50 meV left. The size correction (after Kumagai and Oba) uses a static permittivity of 9.6 to 10.2 by axis. Of three sites it is on the one that is lowest at a charge of +1, by 0.36 and 0.42 eV in PBEsol. Its other charges were started only there, and on another site its levels may differ.", "Aligned by the mean electrostatic potential, HSE06's valence-band top lies 0.69 eV below r²SCAN's, and its conduction-band bottom 0.15 eV above r²SCAN's, whose gap is 1.40 eV with the supercell's settings. Unless it is said below, a deep level stays put while those edges move, so its depth changes by that edge's shift.", "At a charge of −1, it has 3 Cu at 2.11 to 2.16 Å, where S had 1 P at 2.10 Å and 3 Cu at 2.26 to 2.32 Å, and lies 0.9 Å off the site.", "By a count of its electrons it could be a donor, but no run at a positive charge gave a state that is counted. r²SCAN's valence band lies above HSE06's, and may cover a donor level. So any level near that band may be wrong, and a positive charge may be stable. The hole at a charge of 0 may then be deep, so that charge's energy and levels aren't settled.", "These numbers aren't settled, and are only for information. The charges that came out stable are 0 and −1. With the Fermi level at the valence-band top, the formation energy came out at 2.41 eV at a charge of 0. Counted from the valence-band top, the runs put the level (0/−1) at 0.11 eV."]}, "run_times": {"this_property": ["Our DFT code, r²SCAN single point (16 atoms, 36 k-points): 8 s on 4 vCPUs (AMD EPYC).", "Our DFT code, HSE06 single point with band energies (16 atoms, 54 k-points, bands at 3 k-points): 85 s on 16 vCPUs (AMD EPYC).", "Our DFT code, r²SCAN single point with band energies (16 atoms, 64 k-points, bands at 4 k-points): 13 s on 4 vCPUs (AMD EPYC).", "Our DFT code, r²SCAN DFPT Γ-point phonons, permittivity and Born charges with their ground state (16 atoms, 96 k-points, further k-points of its own for the field's response): 80 s on 16 vCPUs (AMD EPYC).", "pydefect, finite-size charge corrections, 9 runs: 2 to 3 s each on 4 vCPUs, summing to 21 s.", "Its runs, timed or not, include those on the perfect crystal, and any on an element, but not those behind its hull of competing phases."]}}